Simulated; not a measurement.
{"formula": "YOF", "space_group": "Pbca", "property": "effective masses", "method": {"name": "r²SCAN without spin–orbit coupling or phonons, as the bare bands' conductivity masses, averaged over each edge's carriers at 300 K", "program": "The DFT code and BoltzTraP2 26.3.1", "known_error": "In our tests against HSE06 with spin–orbit coupling, r²SCAN's mean masses were 8% off for the electrons of 12 semiconductors and 13% off for the holes of nine, which were mostly too light."}, "notes": ["A carrier's mass is the harmonic mean over directions.", "The distance to the next band is the least at one k-point, among the states within 0.1 eV of the edge.", "A density-of-states mass gives the effective density of states at 300 K, and can lie under the conductivity mass where a band isn't parabolic.", "Coordinates of k are in the reciprocal axes of the conventional cell.", "The remaining notes are on the crystal's structure and ground state.", "The gap in r²SCAN is typically 20 to 30% too narrow, by our tests."], "values": {"electron_mass_mₑ": 2.2, "electron_masses_by_direction_mₑ": {"along c": 2.0, "along b": 2.1, "along a": 2.4}, "electron_density_of_states_mass_mₑ": 1.9, "effective_density_of_conduction_states_at_300_K_per_cm3": 6.8e+19, "conduction_bottom_at": "Γ", "distance_to_the_next_conduction_band_eV": 0.07, "hole_mass_mₑ": 1.8, "hole_masses_by_direction_mₑ": {"along a": 0.76, "along c": 3.6, "along b": 24}, "hole_density_of_states_mass_mₑ": 4.5, "effective_density_of_valence_states_at_300_K_per_cm3": 2.4e+20, "valence_top_at": "zone-boundary point k = (0, 0.5, 0)", "distance_to_the_next_valence_band_eV": 0.0}, "structure": {"cell": {"a": 5.427, "b": 10.813, "c": 10.738}, "sites": [["Y", "8c", 0.2115, 0.0139, 0.1257], ["Y", "8c", 0.2407, 0.2367, 0.3758], ["O", "8c", 0.0078, 0.6321, 0.5048], ["O", "8c", 0.019, 0.625, 0.2419], ["F", "8c", 0.0084, 0.6161, 0.9922], ["F", "8c", 0.0118, 0.1253, 0.742]], "relaxed_in": "r²SCAN", "starting_structure": "a calculated one from the Open Quantum Materials Database"}, "ground_state": {"method": "r²SCAN", "program": "dft", "energy_above_hull_meV_per_atom": 23, "magnetic_order": "none"}, "notes_on_the_results": {"notes": ["The valence band comes within 0.02 eV of its top at Γ too.", "Two bands meet at the valence top.", "The remaining notes are on the crystal's structure and ground state.", "The crystal lies 23 meV per atom above another structure of this formula, a measured one (COD 2106385) in space group R-3m."]}, "run_times": {"this_property": ["r²SCAN single point with band energies, 7 runs (48 atoms, 24 k-points): from 11 s (bands at 1 k-point) to 1.7 min (bands at 320 k-points) on 16 vCPUs (AMD EPYC), summing to 6.2 min.", "BoltzTraP2, band interpolation and Boltzmann transport (48 atoms, 14 bands, 353 irreducible k-points): 14 s on 4 vCPUs (AMD EPYC).", "Together these used 1.7 vCPU-hours."]}}